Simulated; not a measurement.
{"formula": "YNi4As2", "space_group": "R-3m", "property": "optical response and colour of a metal", "method": {"name": "r²SCAN", "program": "dft", "known_error": "In our tests on 21 metals, its reflectance near 633 nm missed the measured one by 4 percentage points in the median, but by 19 to 28 in copper, TiN and AuAl₂, and in an earlier test by 38 in VN."}, "notes": ["The spectrum is that of independent particles, without local fields or spin–orbit coupling. The free electrons' damping isn't calculated, but taken as 0.1 eV. The transitions between bands are smeared by 0.1 eV, and their lifetimes, which would smooth peaks and dips, are left out.", "A reflectance is a flat surface's at normal incidence, and the colour is that of its mirror reflection in daylight. They and ε are means over polarisations. The film is free-standing and has that mean ε, and the sunlight is AM1.5G. The sphere is far smaller than the wavelength, and a value for a range is a mean over photon energy.", "The lowest plasmon is taken as the first energy at which ε₁ rises through zero with an ε₂ under 2, or under 5 if that zero is sharp. The strongest peak of energy loss can lie far higher. Over 8 eV ε₁ often grazes zero, so the plasmon can be many eV wide, and another zero could have counted. Its energy hasn't been tested against measurement."], "values": {"unscreened_plasma_energy_of_free_electrons_eV": 4.01, "least_unscreened_plasma_energy_over_polarisations_eV": 2.11, "polarisation_of_plasmon_and_onset": "across c", "lowest_plasmon_eV": 17.94, "interband_onset_eV": null, "reflectance_percent": {"450 nm": 39, "550 nm": 48, "633 nm": 52, "650 nm": 51}, "permittivity_at_633_nm": {"ε1": -2.2, "ε2": 14}, "interband_ε2": {"0.5 eV": 65, "0.75 eV": 50, "1 eV": 29, "1.25 eV": 22, "1.5 eV": 17, "2 eV": 14, "3 eV": 10, "5 eV": 8.9}, "plasmonic_quality_−ε1/ε2_at_633_nm": 0.16, "colour_CIELAB": {"L*": 74, "a*": 4, "b*": 10, "C*": 11}, "sunlight_absorbed_by_an_opaque_piece_percent": 43, "daylight_through_a_10_nm_film_percent": 38, "width_of_hyperbolic_range_eV": 0.0, "absorption_of_a_small_sphere_in_water_um2_per_um3": {"400 to 700 nm": 22, "700 to 1350 nm": 6.7}, "mean_interband_ε2_from_800_to_2500_nm": 35}, "structure": {"cell": {"a": 3.975, "c": 21.864}, "sites": [["Y", "3a", 0, 0, 0], ["Ni", "6c", 0, 0, 0.1426], ["Ni", "6c", 0, 0, 0.4375], ["As", "6c", 0, 0, 0.2494]], "relaxed_in": "r²SCAN", "starting_structure": "a calculated one from the Alexandria database"}, "ground_state": {"method": "r²SCAN", "program": "dft", "energy_above_hull_meV_per_atom": 65, "magnetic_order": "none"}, "notes_on_the_results": {"notes": ["The free electrons' plasma energy is 4.01 eV (4.7 across c and 2.1 along c). The plasmon is given for light polarised across c, where the crystal conducts best. That polarisation's ε₁ first rises through zero at 2.41 eV, but with an ε₂ of 8.0 that is too damped to count as a plasmon. The lowest zero that is sharp, or has little loss, is the plasmon at 17.94 eV.", "Up to 8 eV, the mean ε₂ of the transitions between bands has a local peak of 8.8 at 5.0 eV. For light polarised across c, the ε₂ of the transitions between bands is already over 1 at 0.3 eV, the lowest energy that is looked at, so no onset is given. A clear window, in which it stays under 1 just above the plasmon, is looked for only where the plasmon lies under 5 eV.", "Between 0.5 and 5 eV, a small sphere of it in water absorbs with its most prominent peak at 4.08 eV, where its cross-section for each volume is 41 μm² per μm³ and ε is 1.6 + 5.8i. The sphere's plasmon needs ε₁ near −3.5 and a small ε₂.", "From 1.04 eV to 1.46 eV, ε₁ is negative for one polarisation and positive for another, and that is the widest of several such stretches. But to count as hyperbolic it has to be larger in size than ε₂ in both, and no such range is 0.05 eV wide. Within that stretch it comes nearest at 1.16 eV, where ε is −20 + 22i across c and 2.1 + 27i along c.", "The remaining notes are on the crystal's structure and ground state.", "Another structure of this formula, one from the Materials Project in space group P4_2/mnm, lies 56 meV per atom below the crystal."]}, "run_times": {"this_property": ["r²SCAN single point with independent-particle optics (7 atoms, 722 k-points, 361-point k-mesh for the optics, 115 bands, k·p interpolation between the k-points): 2.7 min on 4 vCPUs (Intel Xeon)."]}}